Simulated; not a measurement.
{"formula": "Ca4LuO(BO3)3", "space_group": "Cm", "property": "lattice thermal conductivity", "of": {"temperature_K": 600}, "method": {"name": "the phonons' Boltzmann equation with three-phonon, four-phonon and isotope scattering, and wave-like tunnelling between branches, on forces from r²SCAN", "program": "The DFT code, phono3py 4.13 and FourPhonon 1.3, with our own scripts for the force constants", "known_error": "In our tests near 300 K, some in PBEsol, crystals that were too anharmonic for this method or had imaginary modes came out at 0.3 to 4 times the measured value."}, "notes": ["The crystal is taken as perfectly ordered, and any mixing of its elements on one kind of site, as in a solid solution, would usually lower the conductivity, and greatly if their masses differ widely.", "An element's sites are numbered in the order in which the structure lists them.", "Wavevectors q are in the reciprocal axes of the conventional cell. After ≡ comes the shortest equivalent one.", "The remaining notes are on the crystal's structure and ground state.", "The gap in r²SCAN is typically 20 to 30% too narrow, by our tests."], "caution": "Some of these results are doubtful; see the notes after them.", "values": {"conductivity_W_per_m_K": null}, "structure": {"cell": {"a": 8.043, "b": 15.949, "c": 3.487, "beta": 101.05}, "sites": [["Ca", "4b", 0, 0.1116, 0], ["Ca", "4b", 0.1177, 0.3172, 0.3208], ["Lu", "2a", 0.3632, 0, 0.6772], ["B", "2a", 0.7293, 0, 0.3715], ["B", "4b", 0.306, 0.1935, 0.752], ["O", "2a", 0.1943, 0, 0.1], ["O", "2a", 0.5545, 0, 0.2754], ["O", "4b", 0.146, 0.1745, 0.5559], ["O", "4b", 0.3158, 0.4253, 0.4194], ["O", "4b", 0.3318, 0.2677, 0.9531], ["O", "4b", 0.4395, 0.1386, 0.7441]], "relaxed_in": "r²SCAN", "starting_structure": "a calculated one from the Open Quantum Materials Database"}, "ground_state": {"method": "r²SCAN", "program": "dft", "energy_above_hull_meV_per_atom": 7, "magnetic_order": "none"}, "notes_on_the_results": {"notes": ["The conductivity isn't settled, since the calculation gives its phonons a mean width of 11.4% of their frequencies, which is too wide for the method, whose limit is 8%. That width may be the method's error, since the crystal has stiff bonds, with phonons up to 1368 cm⁻¹, and where such bonds swing, as in a molecular ion, this method can overstate four-phonon scattering. Without four-phonon scattering, whose calculated rates are unsure once they are so high, the mean width would be 5.7%. The fitted force constants give no imaginary phonon.", "The solution itself came to 1.26 W/(m K), as a mean over directions. That and the figures below may be far off, and count as no values. In our tests, crystals that were too anharmonic mostly came out at 0.4 to 0.9 times their measured conductivities, but CuI at 4 times. The force constants were fitted to the forces in 142 randomly displaced supercells, with Born charges found by perturbation theory with r²SCAN.", "By direction, the solution came to 1.14 W/(m K) along a, 1.19 along b and 1.43 along c, and its principal values are 1.13, 1.19 and 1.47. The lowest lies 8° from a.", "The heat capacity is 2.96 MJ/(m³ K). In displacements as large as classical thermal motion's, the cubic forces are 20% of the harmonic ones. The strongest bonds set that figure, which says little of a loosely held atom. Over all the modes, most of which carry little heat, the phonons' widths are on average 11.4% of their frequencies, and would be 5.7% without four-phonon scattering. Four-phonon collisions make 36% of the scattering of those that carry the heat.", "Half of the heat is carried by phonons below 70 cm⁻¹, and nine tenths below 391, in a spectrum that reaches 1368 and whose widest gap runs from 955 to 1233. Half is carried by free paths of over 1.5 nm, in modes that hold 0.95% of the heat capacity. Half is carried by phonons that are faster than 2.7 km/s, and half by those that live longer than 0.65 ps. These medians follow whichever modes still carry the heat, so more scattering can raise them.", "By frequency, in steps of 50 cm⁻¹ from zero, the shares of the heat are 38, 19, 10, 9, 6, 4, 2, 2, 3 and 2%, with 5% above 500. By branch, counted from the lowest at each wavevector, the first 6 carry 17, 27, 10, 3, 3 and 2%, and the other 48 together 37%.", "These are the 8 modes with the largest shares of the heat on this mesh of 390 wavevectors, each with its number of equivalent wavevectors, its frequency, speed and lifetime, and their joint share: branch 3 at q = (0, 0, 1/13), ×2, 48 cm⁻¹, 6.1 km/s, 4.0 ps, 5.1%; branch 2 at q = (0, 0, 1/13), ×2, 27 cm⁻¹, 3.6 km/s, 8.1 ps, 3.5%; branch 2 at q = (0, 1/3, 1/13), ×4, 37 cm⁻¹, 3.5 km/s, 4.9 ps, 3.4%; branch 2 at q = (0, 1/3, 0), ×2, 28 cm⁻¹, 4.0 km/s, 6.7 ps, 3.3%; branch 1 at q = (0, 1/3, 0), ×2, 17 cm⁻¹, 2.5 km/s, 14 ps, 2.6%; branch 1 at q = (0, 0, 1/13), ×2, 20 cm⁻¹, 2.9 km/s, 8.2 ps, 2.3%; branch 1 at q = (1/5, 1/3, −1/13), ×4, 40 cm⁻¹, 3.1 km/s, 3.6 ps, 2.0%; branch 1 at q = (1/5, 0, −1/13), ×2, 32 cm⁻¹, 3.0 km/s, 5.7 ps, 1.9%. The modes nearest Γ also stand for the longer waves that the mesh misses, so their shares, and those of the lowest frequencies, depend on the mesh. The four-phonon rates are sampled at random, so the lifetime and share of a mode that is scattered mostly that way can be far off.", "It would be 38% higher without four-phonon scattering, 3% higher with one isotope of each element, and the same by relaxation times, which treat every collision as resisting the flow. Tunnelling between modes gives 59% of it, or 0.75 W/(m K), which is left out of the shares of the heat above. Our own correction for the longest sound waves, which phono3py's mesh samples poorly, gives 6% of the conductivity. In grains of 100 nm, whose walls scatter every phonon, it is 1.22 W/(m K), or 97% as much. That includes 0.75 W/(m K) of tunnelling, which was calculated again with the walls' scattering added to the modes' widths. Of the heat in those grains, tunnelling aside, half is carried below 86 cm⁻¹ and nine tenths below 406, and the lowest three branches carry 51%. With tunnelling, the conductivity within such a grain is 1.11 W/(m K) along a, 1.15 along b and 1.37 along c. Tunnelling isn't calculated again for the mean values without four-phonon scattering and with one isotope of each element, but is held at 0.75 W/(m K).", "By the fitted force constants, the lowest optical mode at Γ is 73 cm⁻¹, with 43% of its kinetic energy on O (14% on O3 and 11% on O5), 36% on Ca (23% on Ca2 and 13% on Ca1) and 21% on Lu; and the lowest mode of the waves that double the cell, at the zone-boundary point q = (1, 0, 0) ≡ (0, 1, 0), is 44 cm⁻¹, moving the atoms mostly along c, with 47% of its kinetic energy on O (19% on O4 and 14% on O5) and 47% on Ca (33% on Ca1 and 14% on Ca2). A mode can be low because its atoms are heavy, so these shares needn't show which atom is held most loosely.", "At 600 K its phonons are strongly damped. Heat then also shifts their frequencies, which is left out, and can change the value by a third or more. The widths and the four-phonon share may be too high, and the conductivity too low, since the crystal has stiff bonds, with phonons up to 1368 cm⁻¹, and where such bonds swing, as in a molecular ion, this method can overstate four-phonon scattering.", "A separate calculation of its harmonic spectrum, by frozen waves, found no imaginary mode at its own wavevectors."]}, "run_times": {"this_property": ["Drawing of randomly displaced supercells: 4 s on 4 vCPUs (AMD EPYC).", "r²SCAN single point, 126 runs: from 7 s (54 atoms, 2×2×2 k-mesh) to 21 s (90 atoms, 2×2×2 k-mesh) on 16 vCPUs, summing to 24 min.", "r²SCAN single point, 20 runs (4 k-points): from 14 s (54 atoms) to 26 s (72 atoms) on 4 vCPUs (AMD EPYC), summing to 7.6 min.", "r²SCAN DFPT permittivity and Born charges with their ground state (18 atoms, 48 k-points, further k-points of its own for the field's response): 14 s on 16 vCPUs (AMD EPYC).", "phono3py and FourPhonon, phonon Boltzmann transport with three-phonon scattering and randomly sampled four-phonon processes, after a fit of force constants to given forces (18 atoms, 390 three-phonon q-points): 10 min on 16 vCPUs (AMD EPYC).", "Together these used 9.5 vCPU-hours."]}}